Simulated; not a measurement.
{"formula": "Pb2SnCl6", "space_group": "P4_2/mnm", "property": "spin–orbit splittings at the band edges", "method": {"name": "r²SCAN with spin–orbit coupling", "program": "dft", "known_error": "In our tests on 11 semiconductors with no atom heavier than tellurium, r²SCAN's split-off energies were typically 5% under the measured ones (in Carrier and Wei, arXiv:cond-mat/0403409), while its gaps are usually too narrow, and its spin splittings have had only one test against measurement (Sakano et al., arXiv:1205.3005)."}, "notes": ["The bands, and so the gap, were made self-consistent with spin–orbit coupling, with no atom moved.", "The crystal has an inversion, which with time reversal keeps every level twofold, so no band's spins are split.", "The remaining notes are on the crystal's structure and ground state.", "Without spin–orbit coupling, the gap in r²SCAN+rVV10 of a halide of Tl or Pb is typically about 10% too narrow.", "With spin–orbit coupling a gap in r²SCAN+rVV10 is usually too narrow, so it needn't be nearer the real one than the gap without."], "structure": {"cell": {"a": 6.676, "c": 13.097}, "sites": [["Pb", "4e", 0, 0, 0.3337], ["Sn", "2a", 0, 0, 0], ["Cl", "4f", 0.2981, 0.2981, 0], ["Cl", "8j", 0.3033, 0.3033, 0.3359]], "relaxed_in": "r²SCAN+rVV10", "starting_structure": "a calculated one from the Alexandria database"}, "values": {"r²SCAN_gap_without_the_coupling_eV": 2.8, "r²SCAN_gap_with_the_coupling_eV": 2.23, "valence_top_at": "Γ", "conduction_bottom_at": "Γ", "valence_spin_splitting_meV": 0, "valence_spin_splitting_coefficient_α_eV_Å": 0, "conduction_spin_splitting_meV": 0, "conduction_spin_splitting_coefficient_α_eV_Å": 0}, "ground_state": {"method": "r²SCAN+rVV10", "program": "dft", "energy_above_hull_meV_per_atom": 84, "magnetic_order": "none"}, "notes_on_the_results": {"notes": ["Without the coupling, neither edge is a threefold level that lies clear of the other bands, so no split-off energy is given."]}, "run_times": {"this_property": ["r²SCAN single point, 2 runs (18 atoms): 9 s (16 k-points) and 19 s (64 k-points) on 4 vCPUs (Intel Xeon).", "r²SCAN single point with band energies (18 atoms, 16 k-points, bands at 30 k-points): 8 s on 16 vCPUs (Intel Xeon).", "r²SCAN single point with band energies (18 atoms, 16 k-points, bands at 7 k-points): 16 s on 4 vCPUs (Intel Xeon).", "r²SCAN+SOC single point with band energies (18 atoms, 16 k-points, with a search for the band edges over many further k-points): 12 s on 16 vCPUs (Intel Xeon).", "Together these used 8.3 vCPU-minutes."]}}